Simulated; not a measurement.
{"formula": "C6H16GaNO", "space_group": "P2_1", "property": "effective masses", "method": {"name": "r²SCAN+rVV10 without spin–orbit coupling or phonons, as the bare bands' conductivity masses, averaged over each edge's carriers at 300 K", "program": "The DFT code and BoltzTraP2 26.3.1"}, "notes": ["A carrier's mass is the harmonic mean over directions.", "The distance to the next band is the least at one k-point, among the states within 0.1 eV of the edge.", "Coordinates of k are in the reciprocal axes of the conventional cell.", "The remaining notes are on the crystal's structure and ground state.", "In a crystal of molecules, the gap in r²SCAN+rVV10 was typically 35 to 45% narrower than by G₀W₀ in our tests."], "caution": "Some of these results are doubtful; see the notes after them.", "structure": {"cell": {"a": 7.408, "b": 7.026, "c": 8.328, "beta": 104.79}, "sites": [["N", "2a", 0.1485, 0.0024, 0.1827], ["H", "2a", 0.0312, 0.1636, 0.3438], ["H", "2a", 0.0408, 0.0314, 0.0776], ["H", "2a", 0.1717, 0.2976, 0.2398], ["H", "2a", 0.2026, 0.1055, 0.6659], ["H", "2a", 0.1985, 0.3538, 0.6347], ["H", "2a", 0.1793, 0.8722, 0.8886], ["H", "2a", 0.2589, 0.26, 0.8382], ["H", "2a", 0.2712, 0.7255, 0.5936], ["H", "2a", 0.2774, 0.1414, 0.4061], ["H", "2a", 0.2991, 0.5406, 0.9491], ["H", "2a", 0.348, 0.1323, 0.0785], ["H", "2a", 0.4256, 0.8021, 0.4772], ["H", "2a", 0.4163, 0.6102, 0.1533], ["H", "2a", 0.3615, 0.5606, 0.4742], ["H", "2a", 0.4242, 0.8547, 0.9368], ["H", "2a", 0.4381, 0.9586, 0.2307], ["Ga", "2a", 0.0966, 0.747, 0.2806], ["C", "2a", 0.1671, 0.2412, 0.7141], ["C", "2a", 0.1579, 0.1613, 0.2997], ["C", "2a", 0.2923, 0.6388, 0.0502], ["C", "2a", 0.3093, 0.706, 0.4762], ["C", "2a", 0.3035, 0.8421, 0.9892], ["C", "2a", 0.3208, 0.9915, 0.1242], ["O", "2a", 0.1266, 0.6026, 0.0987]], "relaxed_in": "r²SCAN+rVV10", "starting_structure": "a measured one from the Crystallography Open Database"}, "values": {"electron_mass_mₑ": 1.5, "electron_masses_by_direction_mₑ": {"at 3° from a": 1.0, "along b": 1.1, "at 3° from the normal to the ab plane": 8.2}, "electron_density_of_states_mass_mₑ": 2.0, "effective_density_of_conduction_states_at_300_K_per_cm3": 7.2e+19, "conduction_bottom_at": "Γ", "distance_to_the_next_conduction_band_eV": 0.74, "hole_mass_mₑ": 6.6, "hole_masses_by_direction_mₑ": {"along b": 3.2, "at 4° from the normal to the bc plane": 10, "at 4° from c": 20}, "hole_density_of_states_mass_mₑ": 8.9, "effective_density_of_valence_states_at_300_K_per_cm3": 6.7e+20, "valence_top_at": "near k = (0.5, 0.42, 0)", "distance_to_the_next_valence_band_eV": 0.0}, "ground_state": {"method": "r²SCAN+rVV10", "program": "dft", "energy_above_hull_meV_per_atom": 124, "magnetic_order": "none"}, "notes_on_the_results": {"notes": ["The remaining notes are on the crystal's structure and ground state.", "Its volume ends 7% smaller than in the measured structure from which it began. The calculation leaves out thermal and zero-point expansion."], "on_the_method": {"known_error": "We have no test on crystals of molecules or on bands as narrow as its holes', whose masses depend strongly on the functional, and whose real carriers often hop as small polarons."}}, "run_times": {"this_property": ["r²SCAN+rVV10 single point with band energies, 6 runs (50 atoms, 24 k-points): from 9 s (bands at 1 k-point) to 96 s (bands at 320 k-points) on 16 vCPUs (Intel Xeon), summing to 4.8 min.", "BoltzTraP2, band interpolation and Boltzmann transport (50 atoms, 3 bands, 536 irreducible k-points): 3 s on 4 vCPUs (Intel Xeon).", "Together these used 76 vCPU-minutes."]}}